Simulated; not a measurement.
{"formula": "CaZn2(OH)6·2H2O", "space_group": "P2_1/c", "property": "Bader charges", "method": {"name": "r²SCAN, with Bader's analysis of the density", "program": "our DFT code", "known_error": "In our tests on over 100 crystals, our DFT code's and VASP's mean charges of an element differed by 0.01 e in the median, and by about 0.3 e at most, in perchlorates, where our DFT code's match a calculation with all the electrons."}, "notes": ["Sites are numbered by element in the order of the structure's list, and are given only where an element's atoms differ by 0.05 e or more.", "A Bader charge is not an oxidation state: in a salt it's usually smaller, and in an alloy it also counts how the atoms share the space.", "Our own script averages the atoms' charges, and gives any maximum of the density on a bond between two like atoms of a non-metal or metalloid to those atoms.", "The remaining notes are on the crystal's structure and ground state.", "The gap in r²SCAN is typically 20 to 30% too narrow, by our tests."], "caution": "The crystal's structure or ground state is in some doubt; see the notes after the results.", "values": {"mean_charges_e": {"Ca": 1.65, "Zn": 1.32, "O": -1.3, "H": 0.61}, "charges_of_unlike_sites_e": {"H1": 0.64, "H2": 0.6, "H3": 0.63, "H4": 0.56, "H5": 0.62}, "mean_basin_volumes_Å3": {"Ca": 12.0, "Zn": 11.6, "O": 17.2, "H": 2.0}}, "structure": {"cell": {"a": 6.357, "b": 10.862, "c": 5.749, "beta": 103.16}, "sites": [["Ca", "2a", 0, 0, 0], ["Zn", "4e", 0.4646, 0.1673, 0.8384], ["O", "4e", 0.0356, 0.6568, 0.2262], ["O", "4e", 0.1589, 0.1288, 0.7637], ["O", "4e", 0.3446, 0.542, 0.7463], ["O", "4e", 0.4649, 0.6786, 0.3066], ["H", "4e", 0.0331, 0.2398, 0.2732], ["H", "4e", 0.101, 0.1218, 0.5921], ["H", "4e", 0.1927, 0.6697, 0.2417], ["H", "4e", 0.3344, 0.5547, 0.9093], ["H", "4e", 0.4646, 0.1034, 0.2353]], "relaxed_in": "r²SCAN", "starting_structure": "a calculated one from the Materials Project"}, "ground_state": {"method": "r²SCAN", "program": "our DFT code", "energy_above_hull_meV_per_atom": 0, "magnetic_order": "none"}, "notes_on_the_results": {"notes": ["The remaining notes are on the crystal's structure and ground state.", "Learned potentials relaxed some other structures of this formula and put them higher, and DFT didn't calculate them, so one may still be lower."]}, "run_times": {"this_property": ["Our DFT code, r²SCAN single point with Bader charges (42 atoms, 100 k-points): 16 s on 16 vCPUs (AMD EPYC)."]}}